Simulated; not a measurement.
{"formula": "Cu6MgO8", "space_group": "Fm-3m", "property": "phonon-limited electrical resistivity", "method": {"name": "An attempt at harmonic phonons and their coupling to each spin's electrons by linear response in PBEsol, without spin–orbit coupling", "program": "dft", "known_error": "It leaves out magnons and disorder of the spins, and in our tests it gave 0.24 to 0.79 times the measured resistivities of seven magnets that are ordered at 300 K, and Fe's current a polarisation of 21%, against 77% measured in a film (arXiv:2412.20531)."}, "notes": ["It's in PBEsol since we don't run r²SCAN's linear response on magnets.", "The remaining notes are on the crystal's structure and ground state.", "Without a U, r²SCAN can turn an insulating oxide or halide with moments into a metal.", "r²SCAN can give a metal moments that are too large, or that the real one lacks, and can choose the wrong order."], "caution": "The crystal's structure or ground state is in some doubt; see the notes after the results.", "structure": {"cell": {"a": 9}, "sites": [["Cu", "24d", 0, 0.25, 0.25], ["Mg", "4a", 0, 0, 0], ["O", "32f", 0.1411, 0.1411, 0.1411]], "relaxed_in": "r²SCAN", "starting_structure": "a calculated one, made by putting other elements into a structure from the Materials Project or the Crystallography Open Database and relaxing it with the learned potential PET-OMat"}, "values": {"resistivity_300K_microohm_cm": null}, "ground_state": {"method": "r²SCAN", "program": "dft", "energy_above_hull_meV_per_atom": 16, "magnetic_order": "ferrimagnetic", "kind_of_order_is_decided_in_this_method": false}, "notes_on_the_results": {"notes": ["No value is given. PBEsol loses its moments, so the response would be of another state than the ground state's. Either state may be the real one.", "The remaining notes are on the crystal's structure and ground state.", "The magnetic order is undecided, since the lowest states are too close to rank with confidence.", "In its magnetic order, a distortion strains the crystal by up to 0.7% and shifts atoms by up to 0.03 Å, which is averaged out in the structure that is given."]}, "run_times": {"this_property": ["PBEsol single point (15 atoms, 48 k-points, spin-polarised): 13 s on 4 vCPUs (AMD EPYC).", "PBEsol single point (15 atoms, 8×8×8 k-mesh, spin-polarised): 15 s on 16 vCPUs (AMD EPYC).", "PBEsol relaxation, 2 runs (15 atoms): 10 s (192 k-points, 6 steps) and 11 s (8×8×8 k-mesh, 3 steps) on 16 vCPUs (AMD EPYC).", "Together these used 10 vCPU-minutes."]}}